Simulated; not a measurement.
{"formula": "MnGe2F6", "space_group": "P2_1/c", "property": "altermagnetism and spin splitting", "method": {"name": "r²SCAN+U (U = 1.7 eV on Mn)", "program": "dft", "known_error": "Its classing of a given order agreed with a second analysis for all 137 antiferromagnets in our tests, and r²SCAN overstated the largest splitting by 40% in the one metal that we set against photoemission (Yang et al., arXiv:2405.12575)."}, "notes": ["These values belong to the calculated collinear order, which may well not be the real one, and another order would have others.", "A mean splitting is over a k-mesh with points where symmetry allows no splitting, which in our tests made it typically 5% too low, and can hide most of a small one.", "The remaining notes are on the crystal's structure and ground state.", "In our tests on five chlorides and bromides, the gap in r²SCAN with a U was up to 1.5 eV too narrow. We have tested no fluoride, whose gap may be several eV too narrow.", "r²SCAN+U can choose the wrong magnetic order, or give one to a crystal that really has none."], "caution": "Some of these results are doubtful; see the notes after them.", "structure": {"cell": {"a": 5.07, "b": 5.927, "c": 10.871, "beta": 114.17}, "sites": [["Mn", "2a", 0, 0, 0], ["Ge", "4e", 0.3469, 0.1218, 0.3456], ["F", "4e", 0.2415, 0.2132, 0.1667], ["F", "4e", 0.2378, 0.096, 0.887], ["F", "4e", 0.2825, 0.7626, 0.6087]], "relaxed_in": "r²SCAN+U (U = 1.7 eV on Mn)", "starting_structure": "a guess, made by putting other elements into another crystal's structure, and relaxing or resizing it with learned potentials"}, "values": {"is_altermagnet": true, "largest_spin_moment_within_a_sphere_μB": 4.28, "wave_type": "d", "mean_splitting_in_the_top_1_eV_of_filled_states_eV": 0.048, "mean_splitting_in_the_bottom_1_eV_of_empty_states_eV": 0.032, "largest_splitting_in_those_filled_states_eV": 0.252, "is_clearly_below_other_sorts_of_order": false, "best_other_order_less_best_altermagnet_meV_per_magnetic_atom": 0.3}, "ground_state": {"method": "r²SCAN+U", "program": "dft", "energy_above_hull_meV_per_atom": 44, "magnetic_order": "antiferromagnetic"}, "notes_on_the_results": {"notes": ["In the calculated order, spins are parallel out to 5.93 Å, and opposed in all of the Mn–Mn pairs at 6.19 Å and in all at 6.44 Å. The real crystal's pattern can be another.", "It is an altermagnet, of d-wave type. No translation or inversion takes one spin's atoms to the other's, but a twofold screw rotation does. So the two spins' bands are split, with a sign that changes across two surfaces through Γ. Of the orders that were searched, the best that isn't an altermagnet lies within 0.5 meV per Mn of it, which is too close to rank. That compares the best order of each sort on the structure and k-points of the search's rougher runs, and so leaves out what each gains by relaxing. An order that alternates from cell to cell is no altermagnet. For each of the 7 distinct ways to double the cell, the one that is most like this order was also run, with no atom moved from this order's own relaxed structure. The lowest of those, which alternates across the (001) planes, lies within 0.5 meV per Mn of it, which is too close to rank. The energy that is given for the best other order counts the lowest of the doubled cells too.", "The splittings leave out spin–orbit coupling, and are between each band and the same band of the other spin at its k-point. The largest splitting found in the top 1 eV of the filled states is 0.25 eV, between −0.91 and −0.66 eV from the valence top, at a point near k = (0.25, 0.3, −0.42). Bands are paired in order of energy, which understates a splitting where they cross. Here k is in the reciprocal axes of the conventional cell.", "The remaining notes are on the crystal's structure and ground state.", "The crystal's relaxation moved far from the starting structure."]}, "run_times": {"this_property": ["r²SCAN+U single point, 8 runs (spin-polarised): from 15 s (18 atoms, 96 k-points) to 41 s (36 atoms, 48 k-points) on 16 vCPUs (AMD EPYC), summing to 3.7 min."]}}